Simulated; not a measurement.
{"formula": "La3IrPt2Sn3", "space_group": "P-62m", "property": "orbital make-up of the electronic states", "method": {"name": "r²SCAN, with Löwdin's projections of the states", "program": "our DFT code", "known_error": "In our tests on 61 crystals, our DFT code and VASP agreed within 0.05 eV on a centre and 1 point on a share nine times in ten, but another choice of orbitals often changes a share by 10 to 60% of itself, and typically moves a centre by 0.1 eV, or by 0.3 for an early metal's d and 0.7 for a metal's p."}, "notes": ["Our DFT code projects the states on free atoms' orbitals, made orthogonal by Löwdin's method, and our own script averages over energy, so counts and shares are approximate.", "A shell's centre is the mean energy of the middle 80% of its filled states, over all its element's atoms, and its marks are the means around their 10% and 90% points. Its count includes its share of the bonds, so a formally empty shell has one too.", "Energies are from the Fermi level, and states are counted down to −12 eV, or −17 for La 5d, Sn 5s and Sn 5p. A shell may have gaps between its marks, so its centre is a mean and needn't be a level. Weight in a distant band can pull a mark far out, and the centre too.", "Densities of states are of both spins, and are converged to about 5%, except beside narrow peaks and in dips. Those at the Fermi level are averaged over about 0.1 eV, so beside a steep edge they take in its tail.", "The rest of the states lies in shells that aren't named, such as most elements' outer s, or in no orbital, as between the atoms. Most metals' empty p shells aren't projected on, so their neighbours' counts and shares take in part of that weight.", "The d shell of La is wide enough to take in part of the neighbours' states, so its weight in the filled states and at the Fermi level can be too high.", "The f shell of La is empty in the free atom, so its count is mixed in from other states, and its weight in the filled states and at the Fermi level depends much on the projection.", "These states are calculated without spin–orbit coupling, which would split Ir 5d, Pt 5d and Sn 5p."], "structure": {"cell": {"a": 7.663, "c": 4.184}, "sites": [["La", "3f", 0.4133, 0, 0], ["Ir", "1a", 0, 0, 0], ["Pt", "2d", "1/3", "2/3", 0.5], ["Sn", "3g", 0.7563, 0, 0.5]], "relaxed_in": "r²SCAN", "starting_structure": "a calculated one from the Open Quantum Materials Database"}, "values": {"filled_shells": {"La 5d": {"electrons_per_atom": 2.2, "centre_eV": -2.67, "lower_mark_eV": -6.3, "upper_mark_eV": -0.4}, "La 4f": {"electrons_per_atom": 0.2, "centre_eV": -1.97, "lower_mark_eV": -4.0, "upper_mark_eV": -0.3}, "Ir 5d": {"electrons_per_atom": 8.1, "centre_eV": -2.55, "lower_mark_eV": -4.3, "upper_mark_eV": -1.2}, "Pt 5d": {"electrons_per_atom": 8.9, "centre_eV": -3.35, "lower_mark_eV": -4.1, "upper_mark_eV": -2.3}, "Sn 5s": {"electrons_per_atom": 1.3, "centre_eV": -7.53, "lower_mark_eV": -9.4, "upper_mark_eV": -3.1}, "Sn 5p": {"electrons_per_atom": 2.7, "centre_eV": -2.75, "lower_mark_eV": -5.7, "upper_mark_eV": -0.5}}, "states_at_the_fermi_level_per_eV_per_atom": 0.3, "mean_states_per_eV_per_atom_in_ranges_from_the_fermi_level": {"−1.5 to 0 eV": 0.59, "−0.3 to 0 eV": 0.46, "0 to 0.3 eV": 0.24, "0 to 1.5 eV": 0.47}, "shares_at_the_fermi_level_percent": {"La 5d": 38, "Sn 5p": 28, "Pt 5d": 9, "Ir 5d": 7, "La 4f": 6, "Sn 5s": 1, "the rest": 11}, "states_at_the_fermi_level_per_eV_per_atom_of_its_element": {"La 5d": 0.35, "La 4f": 0.052, "Ir 5d": 0.2, "Pt 5d": 0.13, "Sn 5s": 0.009, "Sn 5p": 0.25}}, "ground_state": {"method": "r²SCAN", "program": "our DFT code", "energy_above_hull_meV_per_atom": 0, "magnetic_order": "none"}, "notes_on_the_results": {"notes": ["Within 1.5 eV of the Fermi level the density of states, per eV and atom and averaged over about 0.1 eV, is highest (0.84) at +1.30 eV. Within 1.5 eV of the Fermi level it is lowest (0.22) at +0.25 eV."]}, "run_times": {"this_property": ["Our DFT code, r²SCAN single point with density of states (9 atoms, 324 k-points, 1,600-point k-mesh for the density of states): 29 s on 16 vCPUs (AMD EPYC)."]}}